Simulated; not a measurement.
{"formula": "ScZrAl2", "space_group": "P4/mmm", "property": "surface energy and work function", "of": {"face": "(1 0 0)", "terminations": ["ScZr, with 2 Al at 1.52 Å beneath it as cut", "2 Al, with ScZr at 1.52 Å beneath it as cut"]}, "method": {"name": "r²SCAN on a slab", "program": "dft", "known_error": "In our r²SCAN tests on four faces of Fe and Ni, work functions were 0.25 to 1.0 eV too low, and Fe's mean surface energy matched measurement; other magnets' are untested."}, "notes": ["The slab was started in the crystal's magnetic order, and no other was tried at the face.", "The surface stress is rough: in our test on one face of a metal, it went from 0.8 to 1.9 N/m with the mesh and the thickness.", "The slab's two sides differ, so its energy and stress are their means, and any pair of numbers is in the order of the terminations.", "The slab is bare and stoichiometric. A learned potential (PET-OMat) chose its cut and starting positions, from which r²SCAN relaxed it, with its middle held. A reconstruction may have been missed, and no other thickness was tried."], "caution": "The crystal's structure or ground state is in some doubt; see the notes after the results.", "structure": {"cell": {"a": 3.035, "c": 8.38}, "sites": [["Sc", "1a", 0, 0, 0], ["Zr", "1b", 0, 0, 0.5], ["Al", "2h", 0.5, 0.5, 0.2511]], "relaxed_in": "r²SCAN", "starting_structure": "a calculated one from the Alexandria database", "slab": {"atoms": 32, "thickness_A": 12.1, "surface_cell": {"a": 3.04, "b": 16.76, "gamma": 90.0}}}, "values": {"mean_surface_energy_J_per_m2": 1.78, "work_function_eV": [3.41, 4.25], "mean_tensile_surface_stress_averaged_over_directions_N_per_m": 1.2, "outer_atoms_move_out_from_slab_middle_A": [{"Sc": 0.0, "Zr": -0.08}, {"Al": -0.17}]}, "ground_state": {"method": "r²SCAN", "program": "dft", "energy_above_hull_meV_per_atom": 39, "magnetic_order": "antiferromagnetic", "kind_of_order_is_decided_in_this_method": false}, "notes_on_the_results": {"notes": ["The cut breaks 15.7 Sc–Al (3.01 Å), 15.7 Zr–Al (2.99 Å), 7.9 Al–Al (3.04 Å), 3.9 Sc–Sc (3.04 Å) and 3.9 Zr–Zr (3.04 Å) bonds per nm², for the two new faces together.", "Another cut of this face gives 1.69 J/m².", "The remaining notes are on the crystal's structure and ground state.", "The magnetic order is undecided, since the lowest states are too close to rank with confidence. DFT often gives a metal weak moments that the real one lacks, so this one's may not be real."]}, "run_times": {"this_property": ["The learned potential PET-OMat, first guess at the structure, which DFT may not use (8 atoms): 11 s on 4 vCPUs (AMD EPYC).", "The learned potential PET-OMat, screening and relaxations of candidate slabs, 3 runs (at most 96 atoms): from 22 s (1 face) to 2.3 min (14 faces) on 16 vCPUs (AMD EPYC), summing to 3.1 min.", "r²SCAN relaxation in a fixed cell, 5 runs (spin-polarised, cell with vacuum): from 21 s (8 atoms, 144 k-points, 4 steps) to 4.8 min (32 atoms, 36 k-points, 5 steps) on 16 vCPUs, summing to 10 min.", "r²SCAN single point, 6 runs (spin-polarised): from 9 s (8 atoms, 1,296 k-points) to 3.7 min (32 atoms, 72 k-points, cell with vacuum) on 16 vCPUs, summing to 9.3 min.", "r²SCAN single point (8 atoms, 324 k-points, spin-polarised, cell with vacuum): 64 s on 4 vCPUs (Intel Xeon).", "Together these used 6.0 vCPU-hours.", "These runs were for 4 cuts of its faces together."]}}